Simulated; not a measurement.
{"material": "amorphous SiO₂/largely crystalline HfO₂ with an oxide layer of 75% Ac and 25% Pm", "family": "dipole layers between amorphous silica and largely crystalline hafnia", "design": {"dopant": "Ac", "codopant": "Pm", "share": 25}, "added_cations_1e14_per_cm2": {"Ac": 5.44, "Pm": 1.81}, "method": "Learned potentials made this structure. NEP89 quenched the two films, and PET-MAD relaxed them, and then, with every mass set to 25 u, melted the middle of the stack at 5000 K, held it at 3200 K for 4.5 ps, cooled it to 1400 K in 9 ps and then to 100 K, and relaxed it. r²SCAN in our DFT code at 500 eV (PAW, Γ point, dipole correction) then relaxed it for up to 12 steps, towards 0.12 eV/Å. Atoms tagged 0 stayed where the potentials put them, and those tagged 2 moved as one body. The undoped stacks' and crystalline oxides' values were calculated beforehand in our DFT code, with the same PAW files. A threshold shift is the vacuum step of a blank, which is the same stack with a layer of HfO₂, less this stack's. The learned potential is poor for open 4f shells, so it melted La in place of Pm, and only the DFT relaxation tells the two apart. There Pm is trivalent, with its 4f electrons held in the core, so their levels are left out of the gap.", "check_against_measurements": "This method missed its check: for six elements, differences between mean shifts were 0.32 V off, where 0.25 was allowed and predicting no change gives 0.44. That supports a large change's direction, and not its size. The other quantities are unchecked. No measured shift was compared for Ac. No measured shift was compared for Pm.", "limits": "There is no silicon channel, gate metal or fixed charge, and the layer was put at the interface by hand. The potentials have no explicit long-range electrostatics. PET-MAD's energies favour large dipoles more than r²SCAN's do, so it probably exaggerates differences between layers. The slab's free faces can set its gap. The melt's height is fixed by an assumed volume for each oxide, which the added thickness mostly repeats.", "note": "This is one small glass. Its step scatters from glass to glass by 0.6 to 1.2 V, depending on the layer, so only the mean of many is a prediction. A state's shares are as our DFT code divides it among the atoms, and another division would give other shares.", "caution": "Some of these results are doubtful; see the notes after them.", "zero_of_the_shifts": "The blank only adds HfO₂ to HfO₂, which should shift nothing, yet its vacuum step lies 0.26 ± 0.05 V from that of the stack with no layer, for an unknown cause. So the zero of these shifts is unsure by about that much, and those from the blank were mostly more negative than the measured ones.", "threshold_shift_of_all_cells_V": {"mean": -0.536, "standard_error": 0.059, "cells": 127, "mean_from_the_stack_with_no_layer": -0.267}, "r2SCAN": {"vacuum_step_hafnia_less_silica_eV": -0.56, "slab_gap_eV": 3.794, "highest_filled_state_shares": {"O": 0.95, "Si": 0.0, "Hf": 0.05, "Ac": 0.0, "Pm": 0.0}, "lowest_empty_state_shares": {"O": 0.38, "Si": 0.0, "Hf": 0.44, "Ac": 0.18, "Pm": 0.0}, "threshold_shift_V": -0.835, "largest_force_left_eV_per_angstrom": 0.119, "dopants": {"Ac": {"effective_coordination_number": 5.75, "oxygen_bond_angstrom": 2.554, "share_of_its_oxygens_on_Si": 0.55, "share_of_its_oxygens_on_Hf": 0.52}, "Pm": {"effective_coordination_number": 6.67, "oxygen_bond_angstrom": 2.403, "share_of_its_oxygens_on_Si": 0.69, "share_of_its_oxygens_on_Hf": 0.38}}, "Si_O_Si_bridges": 40, "oxygens_on_one_Si": 17, "O_O_bonds": 0}, "structure_from_the_learned_potentials": {"cell_angstrom": [10.5, 10.5, 30.0], "elements": "O O Si O Si O O O O O Si Si O O O O O O O Si O O Si O O O O O Si O O O O Si O Si O Si O O Si O O O Si O O O Si O Si Si Si Si Si O O O O O O O O O Si Si Si Si O Si O Si O O O Hf O O O O O O O Hf Hf O O O O O Hf Hf O O O O O O Hf Hf O O Hf O Hf O O Hf Hf O Hf Hf O O Hf O Hf O O Hf O O O O O O Hf O Hf O O Hf O O O Hf O Hf Hf O O Hf Hf O Ac O O O O O Ac Ac O Pm O O Ac O O Ac O Ac O Pm", "tags": "11101100100001111100010011001010101110101001101101000000001100000111111121221212111222211121221111211111122112211222122221212222112211121122211211111111111111111111", "positions_angstrom": [[3.103, 2.338, 13.112], [10.372, 4.046, 9.598], [2.033, 0.609, 9.626], [2.556, 7.418, 8.81], [0.659, 1.968, 16.022], [5.079, 0.774, 12.597], [2.048, 0.667, 7.983], [3.734, 3.728, 6.049], [1.749, 9.521, 9.951], [0.396, 8.59, 7.765], [4.088, 7.032, 8.459], [5.14, 9.681, 6.93], [4.251, 5.845, 7.372], [2.695, 10.301, 12.966], [6.314, 8.936, 10.268], [10.288, 3.124, 12.336], [0.259, 7.459, 10.228], [10.317, 2.186, 14.664], [7.866, 5.01, 7.66], [4.957, 4.532, 6.734], [5.914, 10.472, 8.132], [8.289, 10.457, 9.361], [1.022, 4.642, 8.623], [4.654, 8.32, 7.67], [6.631, 1.494, 10.656], [7.414, 10.099, 12.373], [7.579, 8.41, 7.961], [7.849, 2.363, 8.4], [0.182, 2.891, 10.738], [9.134, 9.117, 5.888], [0.176, 8.708, 12.494], [1.551, 3.405, 7.711], [6.952, 4.461, 9.977], [1.189, 8.236, 9.113], [6.114, 5.358, 12.178], [9.91, 7.481, 11.727], [1.81, 3.416, 11.127], [7.139, 3.821, 8.48], [4.395, 4.065, 10.612], [9.204, 5.132, 5.517], [2.875, 4.574, 10.821], [6.347, 9.361, 5.855], [3.873, 10.435, 6.257], [2.292, 5.176, 9.446], [6.874, 8.624, 11.771], [7.524, 7.031, 5.774], [9.126, 6.734, 16.907], [0.774, 1.39, 10.25], [2.306, 0.413, 6.399], [3.299, 0.941, 10.612], [7.704, 5.474, 6.112], [7.001, 9.549, 8.955], [0.225, 5.644, 5.905], [2.143, 3.384, 6.169], [7.676, 8.526, 6.335], [5.615, 3.677, 7.95], [6.231, 4.824, 5.705], [2.024, 1.841, 5.666], [4.929, 6.482, 9.816], [9.112, 2.085, 10.693], [0.423, 7.21, 5.449], [0.58, 5.734, 7.499], [1.295, 9.807, 5.733], [1.266, 4.502, 5.34], [0.193, 8.676, 6.174], [5.618, 5.145, 10.646], [7.84, 7.35, 16.086], [7.985, 1.496, 9.751], [5.606, 8.077, 12.587], [6.606, 1.068, 12.234], [8.162, 8.974, 16.204], [3.502, 1.058, 12.272], [9.219, 6.999, 22.825], [5.428, 9.718, 15.733], [7.47, 9.752, 24.599], [5.722, 8.463, 24.219], [0.558, 8.57, 19.946], [2.224, 4.48, 22.635], [3.63, 8.303, 20.542], [3.973, 2.069, 24.658], [9.662, 0.316, 18.803], [2.2, 0.297, 18.903], [2.426, 2.877, 19.343], [9.226, 3.221, 24.223], [0.471, 0.636, 23.125], [5.727, 4.471, 22.638], [0.475, 2.07, 24.652], [5.897, 7.601, 19.802], [0.458, 5.772, 21.085], [8.099, 4.64, 18.432], [9.22, 8.464, 24.217], [9.425, 4.736, 20.423], [3.967, 9.754, 24.593], [7.471, 7.312, 24.646], [7.381, 10.368, 20.889], [4.005, 0.474, 20.885], [7.228, 1.466, 16.94], [7.767, 5.824, 20.816], [7.471, 5.88, 23.119], [7.382, 6.738, 19.024], [8.513, 8.336, 19.181], [0.226, 5.18, 18.732], [5.46, 9.374, 20.548], [0.484, 0.485, 21.011], [0.571, 1.742, 19.261], [3.968, 7.314, 24.645], [3.971, 4.509, 24.591], [2.16, 9.569, 20.551], [9.837, 4.787, 16.994], [0.467, 9.755, 24.59], [3.97, 5.883, 23.119], [3.82, 3.588, 16.576], [5.126, 3.225, 18.325], [7.475, 2.067, 24.66], [3.972, 0.636, 23.131], [0.473, 4.51, 24.586], [2.363, 6.435, 15.971], [5.725, 9.722, 22.64], [2.222, 7.002, 22.821], [5.726, 3.218, 24.226], [2.224, 1.75, 22.837], [5.424, 10.362, 18.729], [5.721, 6.996, 22.829], [3.841, 1.503, 16.981], [2.219, 9.726, 22.635], [9.224, 4.475, 22.636], [2.224, 3.221, 24.221], [5.724, 1.746, 22.844], [6.647, 10.126, 17.088], [0.865, 0.376, 16.209], [9.222, 1.75, 22.839], [7.473, 0.633, 23.132], [9.907, 2.873, 20.294], [5.632, 3.973, 15.797], [3.439, 4.982, 14.97], [2.22, 8.466, 24.214], [10.034, 6.038, 12.425], [3.95, 1.509, 18.979], [0.47, 5.885, 23.113], [7.476, 4.508, 24.594], [9.215, 9.725, 22.639], [9.248, 9.751, 20.483], [6.931, 3.377, 17.173], [0.472, 7.314, 24.641], [3.172, 10.104, 15.534], [7.611, 6.695, 14.634], [2.866, 5.634, 12.05], [8.283, 7.802, 11.591], [2.151, 8.192, 16.856], [3.181, 7.586, 14.416], [9.795, 0.649, 12.903], [8.342, 4.436, 13.296], [0.663, 5.487, 15.594], [1.646, 3.988, 13.614], [7.547, 2.018, 13.117], [6.574, 7.054, 17.076], [2.771, 8.087, 12.091], [8.37, 4.053, 15.811], [3.061, 5.28, 17.506], [2.379, 5.3, 19.854], [0.02, 2.692, 17.363], [10.456, 8.886, 17.529], [2.037, 2.821, 15.754], [5.306, 6.311, 14.188]]}, "structure_after_r2SCAN": {"cell_angstrom": [10.5, 10.5, 30.0], "elements": "O O Si O Si O O O O O Si Si O O O O O O O Si O O Si O O O O O Si O O O O Si O Si O Si O O Si O O O Si O O O Si O Si Si Si Si Si O O O O O O O O O Si Si Si Si O Si O Si O O O Hf O O O O O O O Hf Hf O O O O O Hf Hf O O O O O O Hf Hf O O Hf O Hf O O Hf Hf O Hf Hf O O Hf O Hf O O Hf O O O O O O Hf O Hf O O Hf O O O Hf O Hf Hf O O Hf Hf O Ac O O O O O Ac Ac O Pm O O Ac O O Ac O Ac O Pm", "tags": "11101100100001111100010011001010101110101001101101000000001100000111111121221212111222211121221111211111122112211222122221212222112211121122211211111111111111111111", "positions_angstrom": [[3.1, 2.472, 13.096], [10.365, 4.056, 9.583], [2.051, 0.631, 9.617], [2.556, 7.418, 8.81], [0.591, 2.35, 15.876], [5.065, 0.865, 12.584], [2.048, 0.667, 7.983], [3.734, 3.728, 6.049], [1.786, 9.537, 9.917], [0.396, 8.59, 7.765], [4.088, 7.032, 8.459], [5.14, 9.681, 6.93], [4.251, 5.845, 7.372], [2.654, 10.444, 12.909], [6.336, 8.942, 10.27], [10.324, 3.123, 12.311], [0.272, 7.501, 10.246], [10.186, 2.806, 14.632], [7.866, 5.01, 7.66], [4.957, 4.532, 6.734], [5.914, 10.472, 8.132], [8.288, 10.462, 9.331], [1.022, 4.642, 8.623], [4.654, 8.32, 7.67], [6.644, 1.503, 10.656], [7.418, 10.123, 12.378], [7.579, 8.41, 7.961], [7.849, 2.363, 8.4], [0.183, 2.888, 10.723], [9.134, 9.117, 5.888], [0.162, 8.786, 12.529], [1.551, 3.405, 7.711], [6.94, 4.481, 9.966], [1.189, 8.236, 9.113], [6.097, 5.405, 12.171], [9.953, 7.536, 11.767], [1.805, 3.471, 11.114], [7.139, 3.821, 8.48], [4.389, 4.098, 10.611], [9.204, 5.132, 5.517], [2.87, 4.62, 10.8], [6.347, 9.361, 5.855], [3.873, 10.435, 6.257], [2.316, 5.178, 9.394], [6.921, 8.645, 11.774], [7.524, 7.031, 5.774], [9.154, 7.101, 16.739], [0.8, 1.435, 10.181], [2.306, 0.413, 6.399], [3.321, 1.005, 10.58], [7.704, 5.474, 6.112], [7.001, 9.549, 8.955], [0.225, 5.644, 5.905], [2.143, 3.384, 6.169], [7.676, 8.526, 6.335], [5.615, 3.677, 7.95], [6.231, 4.824, 5.705], [2.024, 1.841, 5.666], [4.929, 6.508, 9.811], [9.13, 2.081, 10.687], [0.423, 7.21, 5.449], [0.58, 5.734, 7.499], [1.295, 9.807, 5.733], [1.266, 4.502, 5.34], [0.193, 8.676, 6.174], [5.615, 5.168, 10.646], [7.838, 7.717, 15.945], [8.002, 1.494, 9.758], [5.612, 8.119, 12.542], [6.613, 1.091, 12.24], [8.212, 9.345, 15.977], [3.492, 1.195, 12.243], [9.27, 7.462, 22.687], [5.488, 10.162, 15.626], [7.521, 10.214, 24.46], [5.773, 8.926, 24.081], [0.567, 8.994, 19.848], [2.275, 4.942, 22.497], [3.672, 8.751, 20.441], [4.024, 2.532, 24.519], [9.686, 0.724, 18.678], [2.208, 0.637, 18.697], [2.432, 3.221, 19.218], [9.277, 3.683, 24.085], [0.522, 1.098, 22.986], [5.778, 4.934, 22.5], [0.526, 2.532, 24.514], [5.948, 8.04, 19.731], [0.485, 6.19, 20.947], [8.087, 5.045, 18.371], [9.271, 8.926, 24.079], [9.446, 5.145, 20.292], [4.018, 10.216, 24.455], [7.522, 7.774, 24.507], [7.424, 10.836, 20.764], [4.032, 0.909, 20.744], [7.253, 1.851, 16.852], [7.814, 6.278, 20.727], [7.522, 6.343, 22.98], [7.4, 7.166, 18.926], [8.526, 8.769, 19.043], [0.238, 5.536, 18.594], [5.499, 9.823, 20.419], [0.545, 0.919, 20.882], [0.595, 2.155, 19.154], [4.02, 7.776, 24.506], [4.022, 4.971, 24.452], [2.181, 9.984, 20.407], [9.851, 5.161, 16.853], [0.518, 10.217, 24.451], [4.021, 6.345, 22.98], [3.827, 3.888, 16.399], [5.103, 3.571, 18.21], [7.526, 2.53, 24.522], [4.023, 1.098, 22.993], [0.524, 4.973, 24.448], [2.389, 6.686, 15.788], [5.776, 10.184, 22.502], [2.273, 7.464, 22.683], [5.777, 3.68, 24.087], [2.275, 2.212, 22.698], [5.457, 10.748, 18.589], [5.772, 7.458, 22.69], [3.878, 1.841, 16.819], [2.27, 10.188, 22.497], [9.275, 4.937, 22.497], [2.275, 3.684, 24.083], [5.776, 2.209, 22.705], [6.715, 10.489, 16.964], [0.664, 0.719, 15.778], [9.273, 2.212, 22.701], [7.524, 1.095, 22.994], [9.914, 3.278, 20.17], [5.666, 4.36, 15.701], [3.406, 5.164, 14.782], [2.271, 8.928, 24.076], [10.115, 6.081, 12.445], [3.969, 1.863, 18.811], [0.522, 6.347, 22.975], [7.527, 4.97, 24.455], [9.266, 10.187, 22.5], [9.28, 10.177, 20.345], [6.931, 3.753, 17.13], [0.523, 7.777, 24.502], [3.197, 10.399, 15.423], [7.523, 6.98, 14.559], [2.827, 5.716, 11.996], [8.311, 7.805, 11.59], [2.082, 8.442, 16.654], [3.372, 7.776, 14.341], [9.788, 0.745, 13.157], [8.399, 4.489, 13.301], [0.69, 5.718, 15.431], [1.618, 4.15, 13.505], [7.551, 2.035, 13.138], [6.607, 7.538, 17.011], [2.945, 8.214, 12.002], [8.338, 4.411, 15.797], [3.11, 5.591, 17.328], [2.403, 5.663, 19.696], [0.048, 3.021, 17.271], [10.466, 9.273, 17.387], [2.028, 3.069, 15.614], [5.33, 6.396, 14.094]]}, "notes_on_the_results": {"known_limit": "Where our DFT code holds a lanthanide's 4f shell in the core, it uses pslibrary's PAW files with an added f projector. That projector was set by agreement with VASP, so a repeat in VASP isn't wholly independent. "}, "run_times": ["melt and quench of 2 cells with the learned potential PET-MAD, 64 runs (164 atoms): 2,032 to 6,404 s each on 4 vCPUs (AMD EPYC, Intel Xeon).", "r²SCAN relaxation in our DFT code, 127 runs (164 atoms): 385 to 2,608 s each on 16 vCPUs (AMD EPYC, Intel Xeon).", "HSE06 single point in our DFT code, 4 runs (164 atoms): 927 to 1,540 s each on 16 vCPUs (AMD EPYC)."]}